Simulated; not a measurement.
{"formula": "PuWN3", "space_group": "Ama2", "property": "band gap", "method": {"name": "HSE06, without phonons or spin–orbit coupling", "program": "dft", "known_error": "We have no test on such magnets, and in our tests on four magnetic dioxides of actinides HSE06 missed the measured gap by 0.3 eV on average."}, "notes": ["Whether the gap is direct is judged in the zone of the magnetic cell, which is twice as large as the crystal's primitive cell and folds its bands.", "HSE06 with spin–orbit coupling isn't set up here for magnets.", "Spin–orbit coupling, which is left out, splits a partly filled f shell, and may change this gap markedly.", "The remaining notes are on the crystal's structure and ground state.", "A partly filled 5f shell has several states in r²SCAN, and a calculation can end in one that is up to 0.1 eV per atom above the lowest, with another gap and another ranking of the magnetic orders. In our tests, r²SCAN's volumes for metals with moments on plutonium ran from 6% too small to 10% too large.", "The ground state's moments on plutonium are the spins alone, without the orbital moments that spin–orbit coupling brings. The real moments on plutonium, and their order, may be quite different, and in many such metals they vanish.", "DFT can miss strong correlation in the 5f bands of plutonium, so the real states at the Fermi level may be quite different.", "r²SCAN can give a metal moments that are too large, or that the real one lacks, and can choose the wrong order."], "caution": "The crystal's structure or ground state is in some doubt; see the notes after the results.", "values": {"band_gap_eV": 0.94, "gap_type": "indirect, but nearly direct", "least_direct_gap_eV": 0.95, "band_gap_with_spin_orbit_eV": null}, "structure": {"cell": {"a": 3.857, "b": 14.312, "c": 5.516}, "sites": [["Pu", "4b", 0.25, 0.1744, 0], ["W", "4b", 0.25, 0.4134, 0.0528], ["N", "4b", 0.25, 0.0583, 0.6303], ["N", "4b", 0.25, 0.3062, 0.2463], ["N", "4b", 0.25, 0.3685, 0.7474]], "relaxed_in": "r²SCAN", "starting_structure": "a calculated one from the Alexandria database"}, "ground_state": {"method": "r²SCAN", "program": "dft", "energy_above_hull_meV_per_atom": 0, "band_gap_eV": 0.0, "band_gap_with_spin_orbit_eV": 0.0, "magnetic_order": "antiferromagnetic"}, "notes_on_the_results": {"notes": ["The structure was relaxed as a metal's, since r²SCAN leaves it no gap.", "The remaining notes are on the crystal's structure and ground state.", "The ground state's bands, in r²SCAN, touch or overlap only slightly, and that functional can close a real gap.", "Spin–orbit coupling takes the ground state's density of states at the Fermi level from 0.09 to 0.22 per eV per atom."]}, "run_times": {"this_property": ["HSE06 single point with band energies, 2 runs (20 atoms, 64 k-points, spin-polarised): 24 min (bands at 4 k-points) and 40 min (bands at 1 k-point) on 16 vCPUs (Intel Xeon).", "HSE06 single point with band energies (20 atoms, 64 k-points, bands at 1 k-point, spin-polarised): 8.5 min on 32 vCPUs (Intel Xeon).", "PBEsol+U single point, 2 runs (20 atoms, 12 k-points, spin-polarised): 52 s each on 4 vCPUs (Intel Xeon).", "PBEsol+U search for the lowest filling of the orbitals (20 atoms, 12 k-points, spin-polarised, light settings): 2.2 min on 4 vCPUs (Intel Xeon).", "Together these used 22 vCPU-hours."]}}